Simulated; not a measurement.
{"formula": "Mn(OH)Cl", "space_group": "Pnma", "property": "surface energy and band edges", "of": {"face": "(1 0 0)", "termination": "Cl (out of OHCl), with Mn at 1.13 Å, OH (out of OHCl) at 2.02 Å, OHCl at 2.96 Å, Mn at 3.83 Å, Mn at 4.14 Å, OHCl at 5.01 Å and OHCl at 5.97 Å beneath it as cut"}, "method": {"name": "r²SCAN+U+rVV10 (U = 1.7 eV on Mn) on a slab, with HSE06 for the band edges that are marked so", "program": "dft", "known_error": "Magnets with a gap are untested, and on ten faces of other crystals ionisation energies were on average 0.8 eV too low in r²SCAN and 0.4 eV off in HSE06, and up to 1.7 and 1.1 too low. No slab in those tests had a U."}, "notes": ["The slab was started in the crystal's magnetic order, and no other was tried at the face.", "The band edges are the crystal's own, and leave out the face's states in the gap.", "Layers, chains or molecules can stay where the learned potential left them, with forces under the limit, so the outer atoms' moves are unsure.", "The moments are sizes, for each element's outermost atoms, however deep those lie. Each is within a sphere whose radius is about 0.4 of its atom's shortest bond, so a change in that bond at the face changes the value by that alone.", "The cut isn't flat, but goes round some atoms.", "The cut breaks 10.7 Mn–Cl (2.54 Å) bonds per nm², for the two new faces together.", "With a U, the d or f electrons at a face may have several states, and no other was sought.", "The slab is bare and stoichiometric. A learned potential (PET-OMat) chose its cut and starting positions, from which r²SCAN+U+rVV10 relaxed it, with its middle held. A reconstruction may have been missed.", "The remaining notes are on the crystal's structure and ground state.", "In our tests on oxides of divalent Mn or Ni, the gap in r²SCAN with a U was mostly too narrow, by up to 1.8 eV.", "r²SCAN+U+rVV10 can choose the wrong magnetic order, or give one to a crystal that really has none."], "structure": {"cell": {"a": 6.005, "b": 3.514, "c": 10.655}, "sites": [["Mn", "4c", 0.2246, 0.25, 0.0139], ["O", "4c", 0.4173, 0.25, 0.5929], ["H", "4c", 0.4296, 0.25, 0.6834], ["Cl", "4c", 0.0863, 0.25, 0.3616]], "relaxed_in": "r²SCAN+U+rVV10 (U = 1.7 eV on Mn)", "starting_structure": "a calculated one from the Open Quantum Materials Database", "slab": {"atoms": 96, "thickness_A": 18.0, "surface_cell": {"a": 7.03, "b": 11.22, "gamma": 108.3}}}, "values": {"surface_energy_J_per_m2": 0.62, "ionisation_energy_eV": 7.32, "electron_affinity_eV": 3.53, "ionisation_energy_hse06_eV": 7.95, "electron_affinity_hse06_eV": 3.23, "gap_at_face_eV": 2.79, "filled_surface_states_above_valence_top_eV": 0.86, "empty_surface_states_below_conduction_bottom_eV": 0.15, "tensile_surface_stress_averaged_over_directions_N_per_m": 0.6, "outer_atoms_move_out_from_slab_middle_A": {"Cl": 0.25}, "moment_within_spheres_of_topmost_atoms_μB": {"Mn": 4.21}, "their_moment_within_spheres_in_the_crystal_μB": {"Mn": 4.2}}, "ground_state": {"method": "r²SCAN+U+rVV10", "program": "dft", "energy_above_hull_meV_per_atom": 0, "magnetic_order": "antiferromagnetic"}, "notes_on_the_results": {"notes": ["Another cut of this face gives 0.53 J/m²."]}, "run_times": {"this_property": ["The learned potential PET-OMat, first guess at the structure, which DFT may not use (32 atoms): 18 s on 4 vCPUs (Intel Xeon).", "The learned potential PET-OMat, screening and relaxations of candidate slabs, 4 runs: from 3.4 min (at most 96 atoms, 1 face) to 15 min (at most 200 atoms, 6 faces) on 16 vCPUs (AMD EPYC), summing to 27 min.", "r²SCAN+U+rVV10 relaxation in a fixed cell, 10 runs (spin-polarised, cell with vacuum): from 26 s (32 atoms, 9 k-points, 4 steps) to 2.4 min (96 atoms, 6 k-points, 8 steps) on 16 vCPUs (AMD EPYC), summing to 14 min.", "r²SCAN+U+rVV10 single point, 17 runs (spin-polarised): from 9 s (32 atoms, 24 k-points) to 61 s (96 atoms, 6 k-points, cell with vacuum) on 16 vCPUs (AMD EPYC), summing to 9.4 min.", "r²SCAN+U+rVV10 single point (32 atoms, 4 k-points, spin-polarised, cell with vacuum): 29 s on 4 vCPUs (AMD EPYC).", "r²SCAN+U+rVV10 single point with band energies, 7 runs (spin-polarised): from 6 s (32 atoms, 12 k-points, bands at 1 k-point) to 3.2 min (96 atoms, 6 k-points, bands at 17 k-points, cell with vacuum) on 16 vCPUs (AMD EPYC), summing to 12 min.", "HSE06 single point with band energies (32 atoms, 12 k-points, bands at 2 k-points, spin-polarised): 52 s on 16 vCPUs (AMD EPYC).", "HSE06 single point, 5 runs (spin-polarised, cell with vacuum): from 38 s (32 atoms, 4 k-points) to 3.4 min (64 atoms, 4 k-points) on 16 vCPUs (AMD EPYC), summing to 10 min.", "Together these used 20 vCPU-hours.", "These runs were for 5 cuts of its faces together."]}}